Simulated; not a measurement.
{"formula": "NbMo2", "space_group": "I4/mmm", "property": "plasma frequency and Fermi velocity", "method": {"name": "r²SCAN", "program": "The DFT code and BoltzTraP2 26.3.1", "known_error": "In our tests on 28 metals, its plasma frequencies missed the measured ones by 13% in the median and were mostly too high, most of all in the magnets Fe and FeSn, at 1.7 and 2.6 times the measured."}, "notes": ["BoltzTraP2 interpolated the bands from 330 irreducible k-points. The sums over the Fermi surface are at 300 K, without spin–orbit coupling. The plasma frequency is Drude's, unscreened. All electrons are taken to have one mean free path λ, which isn't calculated. Correlations that make electrons heavier are left out."], "values": {"plasma_frequency_eV": 7.22, "rms_fermi_velocity_1e5_m_per_s": 8.59, "resistivity_times_mean_free_path_1e-16_ohm_m2": 8.58, "lowest_plasma_frequency_eV": 6.69, "highest_plasma_frequency_eV": 7.47, "resistivity_times_mean_free_path_along_best_axis_1e-16_ohm_m2": 8.08, "resistivity_times_mean_free_path_along_worst_axis_1e-16_ohm_m2": 9.78}, "structure": {"cell": {"a": 3.193, "c": 9.633}, "sites": [["Nb", "2a", 0, 0, 0], ["Mo", "4e", 0, 0, 0.3293]], "relaxed_in": "r²SCAN", "starting_structure": "a calculated one from the Open Quantum Materials Database"}, "ground_state": {"method": "r²SCAN", "program": "dft", "energy_above_hull_meV_per_atom": 0, "magnetic_order": "none"}, "notes_on_the_results": {"notes": ["The plasma frequency is 7.47 eV in the ab plane and 6.69 along c, with a root mean square of 7.22. On their own k-mesh, these sums have 0.44 states per eV and atom at the Fermi level.", "The resistivity times λ is 8.08 × 10⁻¹⁶ Ω m² in the ab plane and 9.78 along c, with a harmonic mean of 8.58."]}, "run_times": {"this_property": ["r²SCAN single point with band energies, 3 runs (3 atoms, 864 k-points): from 5 s (bands at 153 k-points) to 8 s (bands at 330 k-points) on 4 vCPUs (AMD EPYC), summing to 20 s.", "BoltzTraP2, band interpolation and Boltzmann transport, 2 runs (3 atoms, 5 bands): 12 s (153 irreducible k-points) and 12 s (330 irreducible k-points) on 4 vCPUs (AMD EPYC).", "Together these used 2.9 vCPU-minutes."]}}